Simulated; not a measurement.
{"formula": "YZr5", "space_group": "P-62m", "property": "plasma frequency and Fermi velocity", "method": {"name": "r²SCAN", "program": "The DFT code and BoltzTraP2 26.3.1", "known_error": "In our tests on 28 metals, its plasma frequencies missed the measured ones by 13% in the median and were mostly too high, most of all in the magnets Fe and FeSn, at 1.7 and 2.6 times the measured."}, "notes": ["BoltzTraP2 interpolated the bands from 300 irreducible k-points. The sums over the Fermi surface are at 300 K, without spin–orbit coupling. The plasma frequency is Drude's, unscreened. All electrons are taken to have one mean free path λ, which isn't calculated. Correlations that make electrons heavier are left out."], "structure": {"cell": {"a": 5.74, "c": 5.19}, "sites": [["Y", "1a", 0, 0, 0], ["Zr", "2c", "1/3", "2/3", 0], ["Zr", "3g", 0.3519, 0, 0.5]], "relaxed_in": "r²SCAN", "starting_structure": "a calculated one from the Open Quantum Materials Database"}, "values": {"plasma_frequency_eV": 2.99, "rms_fermi_velocity_1e5_m_per_s": 3.53, "resistivity_times_mean_free_path_1e-16_ohm_m2": 21.7, "lowest_plasma_frequency_eV": 2.49, "highest_plasma_frequency_eV": 3.21, "resistivity_times_mean_free_path_along_best_axis_1e-16_ohm_m2": 19.9, "resistivity_times_mean_free_path_along_worst_axis_1e-16_ohm_m2": 26.7}, "ground_state": {"method": "r²SCAN", "program": "dft", "energy_above_hull_meV_per_atom": 48, "magnetic_order": "none"}, "notes_on_the_results": {"notes": ["The plasma frequency is 3.21 eV in the ab plane and 2.49 along c, with a root mean square of 2.99. On their own k-mesh, these sums have 0.68 states per eV and atom at the Fermi level.", "The resistivity times λ is 19.9 × 10⁻¹⁶ Ω m² in the ab plane and 26.7 along c, with a harmonic mean of 21.7."]}, "run_times": {"this_property": ["r²SCAN single point with band energies, 2 runs (6 atoms, 392 k-points): 13 s (bands at 50 k-points) and 17 s (bands at 133 k-points) on 4 vCPUs (AMD EPYC).", "r²SCAN single point with band energies, 3 runs (6 atoms, 392 k-points): from 9 s (bands at 300 k-points) to 13 s (bands at 320 k-points) on 16 vCPUs (AMD EPYC), summing to 34 s.", "BoltzTraP2, band interpolation and Boltzmann transport, 3 runs (6 atoms, 7 bands): from 4 s (133 irreducible k-points) to 5 s (300 irreducible k-points) on 4 vCPUs (Intel Xeon), summing to 14 s.", "Together these used 12 vCPU-minutes."]}}